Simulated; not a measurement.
{"formula": "EuCo2As2", "space_group": "I4/mmm", "property": "electric field gradients and quadrupole couplings", "method": {"name": "r²SCAN", "program": "dft", "known_error": "In our tests on 74 crystals, none a known magnet or with a U, 83 quadrupole couplings lay typically 10% from the measured ones, but small ones can be far off, and in four salts with nearly degenerate d orbitals Fe's Mössbauer splittings were mostly 1.6 to 3 times too large."}, "notes": ["The gradients are for atoms at rest. Vzz is the tensor's principal value of largest size. A coupling is the size of eQVzz/h, for the isotope's tabulated quadrupole moment Q (Stone, IAEA, INDC(NDS)-0833, 2021).", "Spin–orbit coupling is left out, which can move the gradients at and beside Eu. In our tests it moved some heavy elements' by next to nothing, and Bi's in Bi₂Se₃ by over half.", "We haven't compared a gradient at Eu with measurement, so the known error doesn't cover it.", "The gradients are those of the magnetic state, whose order, uneven filling of the orbitals or slight distortion can give a site a gradient or an asymmetry that the structure's symmetry forbids. Where it makes a site's atoms differ, the largest is given. An NQR line leaves out the hyperfine field of that order, which would split it.", "The remaining notes are on the crystal's structure and ground state.", "r²SCAN puts Eu's filled 4f levels too high, which narrows the gap of a compound of divalent Eu or closes it, and its volume can be 5% too small.", "r²SCAN can give a metal moments that are too large, or that the real one lacks, and can choose the wrong order."], "caution": "Some of these results are doubtful; see the notes after them.", "structure": {"cell": {"a": 4.023, "c": 10.389}, "sites": [["Eu", "2a", 0, 0, 0], ["Co", "4d", 0, 0.5, 0.25], ["As", "4e", 0, 0, 0.3603]], "relaxed_in": "r²SCAN", "starting_structure": "a calculated one from the Materials Project"}, "values": {"sites": {"Eu": {"Vzz_1e21_V_per_m2": -4.26, "asymmetry": 0.0, "isotope": "151Eu", "quadrupole_coupling_size_MHz": 93.1, "highest_NQR_line_MHz": 27.9}, "Co": {"Vzz_1e21_V_per_m2": -2.59, "asymmetry": 0.0, "isotope": "59Co", "quadrupole_coupling_size_MHz": 26.4, "highest_NQR_line_MHz": 5.65}, "As": {"Vzz_1e21_V_per_m2": 12.3, "asymmetry": 0.0, "Vzz_axis": "along c", "isotope": "75As", "quadrupole_coupling_size_MHz": 92.6, "highest_NQR_line_MHz": 46.3}}}, "ground_state": {"method": "r²SCAN", "program": "dft", "energy_above_hull_meV_per_atom": 0, "magnetic_order": "ferromagnetic"}, "notes_on_the_results": {"notes": ["By Löwdin's projections, As's p orbital along the axis of Vzz holds 1.13 electrons, and the two across it 1.29 each on average. These counts move charge from anions to cations, so they compare only between sites with like neighbours, and to about 0.03 electron. In our tests an imbalance of under 0.2 electron followed the gradient poorly.", "At Eu and Co, a coarser mesh of k-points may change the gradient by up to a quarter, or by 0.04 × 10²¹ V/m² where it is small."]}, "run_times": {"this_property": ["r²SCAN single point with electric field gradients (5 atoms, 4,800 k-points, spin-polarised): 53 s on 16 vCPUs (AMD EPYC).", "r²SCAN single point with electric field gradients (5 atoms, 2,304 k-points, spin-polarised): 80 s on 4 vCPUs (AMD EPYC).", "r²SCAN single point (5 atoms, 1,125 k-points, spin-polarised): 44 s on 4 vCPUs (AMD EPYC).", "Together these used 22 vCPU-minutes."]}}